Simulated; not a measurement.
{"formula": "FeCo2Ni", "space_group": "P4/mmm", "property": "optical response and colour of a metal", "method": {"name": "r²SCAN", "program": "dft", "known_error": "In our tests on 21 metals, its reflectance near 633 nm missed the measured one by 4 percentage points in the median, but by 19 to 28 in copper, TiN and AuAl₂, and in an earlier test by 38 in VN."}, "notes": ["The spectrum is that of independent particles, without local fields or spin–orbit coupling. The free electrons' damping isn't calculated, but taken as 0.1 eV. The transitions between bands are smeared by 0.1 eV, and their lifetimes, which would smooth peaks and dips, are left out.", "A reflectance is a flat surface's at normal incidence, and the colour is that of its mirror reflection in daylight. They and ε are means over polarisations. The film is free-standing and has that mean ε, and the sunlight is AM1.5G. The sphere is far smaller than the wavelength, and a value for a range is a mean over photon energy. The dip is the lowest clear local minimum from 390 to 750 nm, and its place is only rough.", "These are the figures of the magnetic order that is given, and can change much with that order. The plasma energy and colour can be far off if the moments are false.", "The lowest plasmon is taken as the first energy at which ε₁ rises through zero with an ε₂ under 2, or under 5 if that zero is sharp. The strongest peak of energy loss can lie far higher. Over 8 eV ε₁ often grazes zero, so the plasmon can be many eV wide, and another zero could have counted. Its energy hasn't been tested against measurement.", "The remaining notes are on the crystal's structure and ground state.", "r²SCAN puts the magnetic metals Cr, Fe and Co too low in energy beside many of their compounds, so one that has been made can seem unstable, most of all where that element is among its competing phases.", "r²SCAN can give a metal moments that are too large, or that the real one lacks, and can choose the wrong order."], "values": {"unscreened_plasma_energy_of_free_electrons_eV": 7.1, "least_unscreened_plasma_energy_over_polarisations_eV": 6.91, "polarisation_of_plasmon_and_onset": "none, as they are those of the mean ε", "lowest_plasmon_eV": 11.82, "interband_onset_eV": null, "reflectance_percent": {"450 nm": 56, "550 nm": 61, "633 nm": 64, "650 nm": 64}, "permittivity_at_633_nm": {"ε1": -8.4, "ε2": 25}, "dip_in_reflectance": {"wavelength_nm": 440, "reflectance_percent": 56}, "interband_ε2": {"0.5 eV": 27, "0.75 eV": 24, "1 eV": 19, "1.25 eV": 21, "1.5 eV": 25, "2 eV": 24, "3 eV": 18, "5 eV": 4.8}, "plasmonic_quality_−ε1/ε2_at_633_nm": 0.33, "colour_CIELAB": {"L*": 82, "a*": 1, "b*": 5, "C*": 5}, "sunlight_absorbed_by_an_opaque_piece_percent": 33, "daylight_through_a_10_nm_film_percent": 21, "width_of_hyperbolic_range_eV": 0.0, "absorption_of_a_small_sphere_in_water_um2_per_um3": {"400 to 700 nm": 14, "700 to 1350 nm": 4.8}, "mean_interband_ε2_from_800_to_2500_nm": 22}, "structure": {"cell": {"a": 3.484, "c": 3.609}, "sites": [["Fe", "1a", 0, 0, 0], ["Co", "2e", 0, 0.5, 0.5], ["Ni", "1c", 0.5, 0.5, 0]], "relaxed_in": "r²SCAN", "starting_structure": "a calculated one from the Alexandria database"}, "ground_state": {"method": "r²SCAN", "program": "dft", "energy_above_hull_meV_per_atom": 66, "magnetic_order": "ferromagnetic"}, "notes_on_the_results": {"notes": ["The free electrons' plasma energy is 7.10 eV (6.9 across c and 7.5 along c). With the transitions between bands, the lowest plasmon lies at 11.82 eV, where the mean ε₁ rises through zero and ε₂, with the free electrons' part, is 1.8.", "Up to 8 eV, the mean ε₂ of the transitions between bands has local peaks of 28 at 1.7 eV and 5.0 at 7.4 eV. It is already over 1 at 0.3 eV, the lowest energy that is looked at, so no onset is given. A clear window, in which it stays under 1 just above the plasmon, is looked for only where the plasmon lies under 5 eV.", "At 633 nm, depending on the polarisation, it reflects 65% across c and 62% along c, a contrast of 3 points.", "The absorption of a small sphere of it in water has no strong, clear peak between 0.5 and 5 eV, but rises to 108 μm² per μm³ by 5 eV. The sphere's plasmon needs ε₁ near −3.5 and a small ε₂."]}, "run_times": {"this_property": ["r²SCAN single point with independent-particle optics (4 atoms, 4,704 k-points, 2,352-point k-mesh for the optics, 76 bands, k·p interpolation between the k-points, spin-polarised): 2.0 min on 4 vCPUs (AMD EPYC)."]}}